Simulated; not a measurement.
{"formula": "HfCo2Ir", "space_group": "P4/mmm", "property": "Mössbauer parameters", "of": {"nucleus": "193Ir"}, "method": {"name": "r²SCAN", "program": "dft", "known_error": "These runs use the DFT code's usual PAW data, as the ground state did."}, "notes": ["The hyperfine field rests on the calculated magnetic order, leaves out its orbital and dipolar parts, which can be as large, and isn't given as a value. It has hardly been tested at this nucleus, and may be several times off.", "Spin–orbit coupling is left out, which can move the gradients at and beside Hf and Ir. In our tests it moved some heavy elements' by next to nothing, and Bi's in Bi₂Se₃ by over half.", "The gradients are those of the magnetic state, whose order, uneven filling of the orbitals or slight distortion can give a site a gradient or an asymmetry that the structure's symmetry forbids.", "The remaining notes are on the crystal's structure and ground state.", "r²SCAN puts the magnetic metals Cr, Fe and Co too low in energy beside many of their compounds, so one that has been made can seem unstable, most of all where that element is among its competing phases.", "r²SCAN can give a metal moments that are too large, or that the real one lacks, and can choose the wrong order."], "structure": {"cell": {"a": 3.743, "c": 4.006}, "sites": [["Hf", "1a", 0, 0, 0], ["Co", "2e", 0, 0.5, 0.5], ["Ir", "1c", 0.5, 0.5, 0]], "relaxed_in": "r²SCAN", "starting_structure": "a calculated one from the Alexandria database"}, "values": {"sites": {"Ir": {"isomer_shift_mm_per_s": 1.38, "quadrupole_splitting_mm_per_s": -3.82, "Vzz_1e21_V_per_m2": -24.7, "asymmetry": 0, "Vzz_axis": "along c", "contact_hyperfine_field_T": null}}}, "ground_state": {"method": "r²SCAN", "program": "dft", "energy_above_hull_meV_per_atom": 138, "magnetic_order": "antiferromagnetic"}, "notes_on_the_results": {"notes": ["The parameters are for atoms at rest. Velocities are for the γ ray of 73 keV. The splitting has the sign of eQVzz, for the ground level's tabulated quadrupole moment Q of +751 mb (Stone, IAEA, INDC(NDS)-0833, 2021).", "At Ir the calculation gives a contact hyperfine field of zero.", "By Löwdin's projections in the DFT code, Ir's d orbitals hold 8.13 electrons, and dxy + dx²−y² − (dxz + dyz)/2 − dz² is −0.01, with z along the axis of Vzz. These counts move charge from anions to cations, so they compare only between sites with like neighbours, and to about 0.03 electron. A positive imbalance makes Vzz more positive, but uneven p orbitals, which aren't counted, often outweigh it.", "The isomer shift is against Ir metal, from the density at the nucleus by a straight line that is fitted to the measured shifts of 7 sites. So few sites make the known error itself unsure, and five of them are complex ions, which we calculated in salts of our own choice."]}, "run_times": {"this_property": ["r²SCAN single point with electric field gradients (8 atoms, 3,388 k-points, spin-polarised): 2.6 min on 16 vCPUs (Intel Xeon).", "r²SCAN single point with electric field gradients on a coarser k-mesh as a check (8 atoms, 1,620 k-points, spin-polarised): 84 s on 4 vCPUs (Intel Xeon).", "r²SCAN single point (8 atoms, 768 k-points, spin-polarised): 57 s on 4 vCPUs (AMD EPYC).", "Together these used 51 vCPU-minutes."]}}